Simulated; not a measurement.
{"formula": "In2SnSe", "space_group": "I-42d", "property": "surface energy and work function", "of": {"face": "(0 0 1)", "termination": "half a plane of In, with SnSe at 1.62 Å beneath it as cut"}, "method": {"name": "r²SCAN+rVV10 on a slab", "program": "dft", "known_error": "In our r²SCAN tests, work functions were 0.2 eV too low on average and up to 0.7 (37 faces of 16 crystals), and five elements' mean surface energies within 21% of measurement; compounds' are untested."}, "notes": ["The surface stress is rough: in our test on one face of a metal, it went from 0.8 to 1.9 N/m with the mesh and the thickness.", "The cut leaves half of one plane on each side, and a face that ends in a whole plane can have very different values.", "The cut breaks 5.0 In–Se (2.76 Å) and 5.0 In–Sn (2.78 Å) bonds per nm², for the two new faces together.", "The slab is bare and stoichiometric. A learned potential (PET-OMat) chose its cut and starting positions, from which r²SCAN+rVV10 relaxed it. A reconstruction may have been missed, and no other thickness was tried.", "The values leave out spin–orbit coupling."], "caution": "Some of these results are doubtful; see the notes after them.", "values": {"surface_energy_J_per_m2": 0.59, "work_function_eV": null, "tensile_surface_stress_averaged_over_directions_N_per_m": 0.5, "outer_atoms_move_out_from_slab_middle_A": {"In": -1.49}}, "structure": {"cell": {"a": 6.34, "c": 12.959}, "sites": [["In", "8d", 0.2526, 0.25, 0.125], ["Sn", "4a", 0, 0, 0], ["Se", "4b", 0, 0, 0.5]], "relaxed_in": "r²SCAN+rVV10", "starting_structure": "a calculated one from the Alexandria database", "slab": {"atoms": 16, "thickness_A": 13.0, "surface_cell": {"a": 6.34, "b": 6.34, "gamma": 90.0}}}, "ground_state": {"method": "r²SCAN+rVV10", "program": "dft", "energy_above_hull_meV_per_atom": 54, "magnetic_order": "none"}, "notes_on_the_results": {"notes": ["The crystal has next to no gap, but the slab has one of 0.82 eV, and its Fermi level is taken at the middle of that. So its levels are unreliable, and aren't given as values.", "Relaxing moves In atoms by up to 1.5 Å, so the values are of a face that has rearranged, and may no longer end as it was cut.", "The remaining notes are on the crystal's structure and ground state.", "The ground state's bands, in r²SCAN+rVV10, touch or overlap only slightly, and that functional can close a real gap."]}, "run_times": {"this_property": ["The learned potential PET-OMat, first guess at the structure, which DFT may not use (8 atoms): 8 s on 4 vCPUs (AMD EPYC).", "The learned potential PET-OMat, screening and relaxations of candidate slabs, 3 runs (at most 112 atoms): from 48 s (1 face) to 4.0 min (13 faces) on 16 vCPUs, summing to 6.1 min.", "r²SCAN+rVV10 relaxation in a fixed cell (24 atoms, 25 k-points, cell with vacuum, 5 steps): 81 s on 16 vCPUs (AMD EPYC).", "r²SCAN+rVV10 relaxation in a fixed cell (16 atoms, 36 k-points, cell with vacuum, 5 steps): 2.9 min on 4 vCPUs (Intel Xeon 6975P-C).", "r²SCAN+rVV10 single point (24 atoms, 49 k-points, cell with vacuum): 6 s on one H100 GPU.", "r²SCAN+rVV10 single point, 3 runs: from 19 s (8 atoms, 735 k-points) to 38 s (16 atoms, 81 k-points, cell with vacuum) on 16 vCPUs (AMD EPYC), summing to 83 s.", "r²SCAN+rVV10 single point with band energies (24 atoms, 49 k-points, bands at 20 k-points, cell with vacuum): 7 s on one H100 GPU.", "r²SCAN+rVV10 single point with band energies, 3 runs (cell with vacuum): from 42 s (16 atoms, 81 k-points, bands at 16 k-points) to 4.0 min (48 atoms, 35 k-points, bands at 17 k-points) on 16 vCPUs (AMD EPYC), summing to 8.3 min.", "r²SCAN+rVV10 relaxation in a fixed cell, 3 runs (cell with vacuum): from 3.0 min (48 atoms, 18 k-points, 8 steps) to 4.8 min (48 atoms, 20 k-points, 7 steps) on 16 vCPUs, summing to 11 min.", "r²SCAN+rVV10 single point, 6 runs: from 46 s (8 atoms, 756 k-points) to 3.0 min (48 atoms, 35 k-points, cell with vacuum) on 16 vCPUs (AMD EPYC), summing to 11 min.", "Together these used 11 vCPU-hours and 12 s of an H100.", "These runs were for 5 cuts of its faces together."]}}